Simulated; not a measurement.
{"formula": "Ho3CuSnS7", "space_group": "P6_3", "property": "band gap", "method": {"name": "HSE06, without phonons or spin–orbit coupling, but for the values that name the coupling", "program": "our DFT code", "known_error": "In our tests on 80 compounds of Cu or Ag, HSE06 missed the measured gap by 0.35 eV on average, and was usually too narrow."}, "notes": ["HSE06's band edges were sought on its k-mesh, at points where the ground state's bands lie at or near their edges, and where its own levels pointed to a narrower gap. So a place that symmetry doesn't fix is usually taken from those bands, and is only rough.", "Real 4f levels can lie within the gap, and absorb light below it.", "Coordinates of k are in the reciprocal axes of the conventional cell.", "The remaining notes are on the crystal's structure and ground state.", "Ho is calculated as trivalent, with its 4f electrons held in the core, so their moment and levels are left out. Its PAW file is pslibrary's, regenerated with an added f projector that was set by agreement with VASP.", "The ground state's values with spin–orbit coupling are our DFT code's without it, plus the changes that VASP finds in r²SCAN, since our DFT code can't add it with our PAW files that hold 4f electrons in the core."], "structure": {"cell": {"a": 9.67, "c": 6.24}, "sites": [["Ho", "6c", 0.1542, 0.3603, 0], ["Cu", "2a", 0, 0, 0.1189], ["Sn", "2b", "1/3", "2/3", 0.4354], ["S", "2b", "1/3", "2/3", 0.8172], ["S", "6c", 0.082, 0.5599, 0.2533], ["S", "6c", 0.1178, 0.2621, 0.5842]], "relaxed_in": "r²SCAN", "starting_structure": "a calculated one from the Materials Project"}, "values": {"band_gap_eV": 2.51, "gap_type": "direct", "valence_top_at": "near k = (0, 0, 0.36)", "conduction_bottom_at": "near k = (0, 0, 0.36)", "least_direct_gap_eV": 2.51, "band_gap_with_spin_orbit_eV": 2.5, "least_direct_gap_with_spin_orbit_eV": 2.5}, "ground_state": {"method": "r²SCAN", "program": "our DFT code", "energy_above_hull_meV_per_atom": 21, "band_gap_eV": 1.81, "band_gap_with_spin_orbit_eV": 1.8, "magnetic_order_without_4f_moments": "none"}, "notes_on_the_results": {"notes": ["The gap with spin–orbit coupling is HSE06's, less the 0.01 eV that the coupling takes from the gap in VASP's r²SCAN on this structure. That is only an estimate. The least direct gap with it is estimated in the same way. The coupling can't be added in our DFT code, since our PAW files with 4f electrons in the core are only scalar-relativistic."]}, "run_times": {"this_property": ["Our DFT code, HSE06 single point with band energies (24 atoms, 36 k-points, bands at 4 k-points): 7.1 min on 16 vCPUs (AMD EPYC)."]}}